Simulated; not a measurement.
{"material": "NbSi₂ on CdS(10-10)", "family": "semiconductors under one contact", "design": {"semiconductor": "CdS", "face": "(10-10)", "contact": "NbSi2"}, "name": "NbSi₂ on CdS(10-10)", "semiconductor": "CdS", "semiconductor_face": "(10-10)", "contact": "NbSi2", "contact_structure": "CrSi₂ type", "contact_space_group": "P6_222", "spin": "none, so any magnetic order is left out", "terminating_element": null, "segregated_element": null, "method": "Periodic cells of alternating semiconductor and contact, each with two interfaces and its own orientation of the contact, which takes the strain. The learned potential PET-MAD chose each cell's endings and arrangement. Our DFT code then relaxed all but the semiconductor's middle in r²SCAN (PAW, 480 eV). A barrier joins r²SCAN's Fermi level to the bulk's HSE06 band edges through the electrostatic potential in that middle, with spin–orbit coupling in the valence edge. It and the interface energy are means of the cell's two interfaces. The interface energy is against the bulk semiconductor and the strained contact, whose strain energy is the learned potential's, at the chemical potentials given, which are in the middle of any range that is left free, and against the pure element for any added atoms. That with no reservoir has each cell at the potentials that favour it least, of those that the two crystals allow. A relaxation has settled once its forces are under 0.12 eV/Å and the next step promises under 0.03 eV, or once they are under 0.35 eV/Å and two steps have gained under 0.03 eV.", "check_against_measurements": {"summary": "The calculated electron barriers were compared with 84 published values, for cleanly laid metals and a few silicides on 16 semiconductors, and their difference between two semiconductors under one contact was 0.42 eV off (root mean square), or 0.38 eV without two partly finished cases. Diamond, SiC, GaN and ZnO were then set aside, as their barriers had been 0.6 to 1.2 eV off in separate checks of changing the contact, and on the other eleven it was 0.30 eV off, against 0.58 eV for predicting none, with barriers that were 0.16 eV too low on average, and nearly 0.4 eV on ZnS, ZnTe and CdTe. The difference between two contacts on one III–V crystal was worse than predicting none, and so was that between two nitrides or other such compounds on Si or Ge. On Ge, counting a later comparison, six of the seven contacts that were calculated under 0.35 eV measure 0.49 to 0.60. The ordered alloys, InAs, GaSb, AlSb, AlP, BP, BAs, BeTe, CdSe, the polar faces of CdS, compound contacts on any of these but Si and Ge, hole barriers, interface energies and the effect of changing the face are unchecked.", "properties": {"electron barrier": {"bar": "missed, with an error in a change of 0.42 eV, against a bar of 0.40 and 1.50 for predicting no change, once two partly finished cases are counted", "least_change_taken_as_resolved": "0.45 eV"}}, "failed": {"a barrier's change between two contacts on one III–V crystal": "an error in a change of 0.22 eV, against a bar of 0.40 and 0.17 for predicting no change", "a barrier's change between two nitrides or other such compounds on Si or Ge": "an error in a change of 0.36 eV, against a bar of 0.40 and 0.26 for predicting no change"}}, "notes": ["with one cell, the barrier is that of the arrangement found, and another search could give a different one", "every interface is clean and at 0 K; the search lets the outer 3 to 4 Å of each crystal mix, which for a reactive metal can take up most or all of the contact, as that may be only 11 Å thick", "the search is short and can miss the lowest arrangement, and the barriers have no image lowering or band bending", "the k-mesh is shifted to leave out the zone's centre, so states at a band's very edge aren't sampled; a negative barrier means that the Fermi level lies in the band, and its size is rough", "VASP supplied the band edges' small steps from the k-mesh to the true extrema, and the spin–orbit shift"], "caution": "Some of these results are doubtful; see the notes after them.", "electron_barrier_eV": 0.07, "hole_barrier_eV": 2.09, "hse06_band_gap_eV": 2.16, "interface_energy_J_per_m2": 1.51, "interface_energy_with_no_reservoir_J_per_m2": 2.19, "values_are": "means over the cells", "cells_without_a_result": 0, "barrier_standard_error_eV": 0.14, "barrier_standard_error_is": "from the 0.14 eV by which such a contact's cells usually scatter", "chemical_potentials_against_the_elements_eV": {"Cd": -0.81, "S": -0.81, "Nb": -0.8, "Si": -0.4}, "cells": [{"contact_face": "(0001)", "contact_strains_percent": [0.4, -5.8], "area_angstrom2": 56.5, "formula": "Cd24Nb26S28Si48", "electron_barrier_eV": 0.07, "hole_barrier_eV": 2.09, "interface_energy_J_per_m2": 1.51, "depth_of_the_deepest_atom_whose_bonding_differs_from_the_bulks_angstrom": 3.9, "k_mesh": [4, 4, 1], "largest_force_eV_per_angstrom": 0.105, "relaxation_settled": true, "thickest_mixed_layer_angstrom": 0.0, "contact_atoms": 74, "contact_atoms_over_3.6_angstrom_from_the_semiconductors": 56, "structure_from_the_learned_potential": {"lattice_angstrom": [[4.17, 6.778, 0.0], [-4.17, 6.778, 0.0], [0.689, 1.147, 42.278]], "species": ["Si", "Si", "Si", "Nb", "Si", "Nb", "Si", "Nb", "Si", "Si", "Si", "Si", "Si", "Nb", "Si", "Nb", "Si", "Nb", "Nb", "S", "S", "S", "Cd", "Cd", "S", "S", "S", "Cd", "Cd", "Cd", "S", "Cd", "S", "Cd", "S", "Cd", "S", "Cd", "S", "Cd", "S", "Cd", "S", "Cd", "S", "Cd", "S", "Cd", "S", "Cd", "S", "Cd", "S", "Cd", "S", "Cd", "S", "Cd", "S", "Cd", "S", "Cd", "Cd", "S", "S", "S", "Cd", "Cd", "S", "S", "S", "Nb", "Nb", "Si", "Nb", "Si", "Nb", "Si", "Si", "Si", "Si", "Si", "Si", "Nb", "Si", "Si", "Si", "Nb", "Nb", "Si", "Si", "Si", "Si", "Nb", "Nb", "Nb", "Si", "Si", "Si", "Si", "Si", "Si", "Si", "Si", "Si", "Nb", "Nb", "Nb", "Nb", "Nb", "Nb", "Si", "Si", "Si", "Si", "Si", "Si", "Si", "Si", "Si", "Nb", "Nb", "Nb", "Si", "Si", "Si"], "cartesian_positions_angstrom": [[-2.052, 5.414, -15.617], [-0.699, 12.106, -15.595], [-0.699, 3.058, -15.585], [0.704, 9.877, -15.621], [-2.034, 9.947, -15.573], [0.72, 5.379, -15.598], [2.14, 7.67, -15.545], [-3.444, 7.631, -15.572], [-0.709, 7.592, -15.511], [-0.777, 5.334, -13.498], [2.152, 9.838, -13.468], [2.226, 5.391, -13.42], [-0.758, 9.893, -13.396], [0.742, 12.12, -13.385], [3.441, 7.636, -13.358], [0.694, 3.168, -13.358], [-2.058, 7.725, -13.297], [0.716, 7.611, -13.274], [-1.373, 6.397, -11.216], [-0.186, 4.053, -11.062], [0.603, 11.803, -10.937], [0.952, 7.328, -10.752], [2.343, 3.87, -10.424], [1.805, 9.657, -10.13], [-2.378, 8.091, -9.95], [2.128, 4.279, -7.868], [-2.061, 4.089, -7.815], [-2.122, 6.645, -7.864], [2.025, 6.732, -7.556], [0.07, 3.39, -6.628], [0.007, 0.826, -6.634], [-0.006, 10.196, -6.598], [-0.094, 7.624, -6.629], [0.0, 0.003, -4.214], [0.0, 11.004, -4.214], [0.0, 6.781, -4.214], [0.0, 4.226, -4.214], [2.085, 3.392, -3.01], [-2.085, 7.615, -3.01], [-2.085, 3.392, -3.01], [2.085, 7.615, -3.01], [-2.085, 6.781, -0.602], [-2.085, 4.226, -0.602], [2.085, 6.781, -0.602], [2.085, 4.226, -0.602], [0.0, 10.169, 0.602], [0.0, 7.615, 0.602], [0.0, 3.392, 0.602], [0.0, 0.837, 0.602], [0.0, 6.781, 3.01], [0.0, 4.226, 3.01], [0.0, 0.003, 3.01], [0.0, 11.004, 3.01], [-2.085, 3.392, 4.214], [2.085, 7.615, 4.214], [2.085, 3.392, 4.214], [-2.085, 7.615, 4.214], [2.024, 6.786, 6.631], [2.063, 4.22, 6.628], [-2.077, 6.81, 6.599], [-1.986, 4.237, 6.629], [0.051, 10.101, 7.481], [0.033, 3.26, 7.888], [-0.018, 0.705, 7.824], [-0.038, 7.664, 7.874], [0.319, 4.706, 9.967], [-3.89, 6.276, 10.146], [-0.255, 7.246, 10.441], [1.174, 10.748, 10.787], [-2.668, 8.419, 10.949], [2.278, 7.454, 11.062], [-0.691, 3.013, 11.241], [1.409, 11.023, 13.299], [0.024, 4.364, 13.302], [1.429, 6.586, 13.377], [-1.323, 11.05, 13.377], [-2.791, 8.75, 13.401], [-1.287, 6.525, 13.416], [-0.101, 8.807, 13.445], [-0.027, 13.251, 13.485], [2.902, 8.752, 13.535], [-1.334, 4.225, 15.53], [-0.022, 11.08, 15.567], [1.394, 4.266, 15.592], [-0.015, 6.578, 15.594], [2.821, 6.472, 15.605], [-1.35, 8.74, 15.616], [1.4, 8.792, 15.624], [-2.753, 6.511, 15.642], [0.008, 2.047, 15.643], [0.655, 3.136, 17.837], [0.653, 7.644, 17.834], [0.65, 12.156, 17.836], [-0.684, 9.91, 17.82], [3.487, 7.647, 17.823], [-0.68, 5.387, 17.808], [2.159, 9.918, 17.837], [-2.008, 7.655, 17.851], [2.154, 5.391, 17.828], [-0.032, 8.736, 20.035], [-0.031, 13.253, 20.037], [-0.034, 4.221, 20.037], [-1.331, 11.079, 20.04], [2.84, 8.822, 20.039], [-1.329, 6.558, 20.034], [1.402, 11.037, 20.069], [-2.768, 8.778, 20.066], [1.403, 6.518, 20.064], [1.403, 4.258, 22.236], [1.404, 8.776, 22.232], [-2.765, 6.518, 22.232], [-1.326, 8.737, 22.261], [2.842, 6.475, 22.261], [-1.329, 4.215, 22.262], [-0.035, 11.073, 22.266], [-0.033, 2.039, 22.261], [-0.032, 6.56, 22.26], [0.658, 3.126, 24.473], [0.654, 7.652, 24.465], [0.649, 12.168, 24.45], [-0.683, 9.902, 24.489], [3.49, 7.647, 24.479], [-0.679, 5.385, 24.476], [2.161, 9.895, 24.465], [-2.014, 7.651, 24.465], [2.158, 5.384, 24.468]]}, "structure_relaxed_in_r2scan": {"lattice_angstrom": [[4.17, 6.778, 0.0], [-4.17, 6.778, 0.0], [0.636, 1.16, 42.269]], "species": ["Si", "Si", "Si", "Nb", "Si", "Nb", "Si", "Nb", "Si", "Si", "Si", "Si", "Si", "Nb", "Si", "Nb", "Si", "Nb", "Nb", "S", "S", "S", "Cd", "Cd", "S", "S", "S", "Cd", "Cd", "Cd", "S", "Cd", "S", "Cd", "S", "Cd", "S", "Cd", "S", "Cd", "S", "Cd", "S", "Cd", "S", "Cd", "S", "Cd", "S", "Cd", "S", "Cd", "S", "Cd", "S", "Cd", "S", "Cd", "S", "Cd", "S", "Cd", "Cd", "S", "S", "S", "Cd", "Cd", "S", "S", "S", "Nb", "Nb", "Si", "Nb", "Si", "Nb", "Si", "Si", "Si", "Si", "Si", "Si", "Nb", "Si", "Si", "Si", "Nb", "Nb", "Si", "Si", "Si", "Si", "Nb", "Nb", "Nb", "Si", "Si", "Si", "Si", "Si", "Si", "Si", "Si", "Si", "Nb", "Nb", "Nb", "Nb", "Nb", "Nb", "Si", "Si", "Si", "Si", "Si", "Si", "Si", "Si", "Si", "Nb", "Nb", "Nb", "Si", "Si", "Si"], "cartesian_positions_angstrom": [[-2.006, 5.4, -15.588], [-0.65, 12.089, -15.57], [-0.642, 3.034, -15.56], [0.753, 9.869, -15.623], [-2.008, 9.924, -15.548], [0.746, 5.364, -15.558], [2.154, 7.655, -15.512], [-3.406, 7.599, -15.567], [-0.664, 7.575, -15.499], [-0.773, 5.304, -13.412], [2.19, 9.817, -13.466], [2.282, 5.364, -13.394], [-0.72, 9.875, -13.405], [0.776, 12.104, -13.366], [3.493, 7.647, -13.353], [0.737, 3.145, -13.296], [-2.026, 7.693, -13.244], [0.744, 7.609, -13.207], [-1.372, 6.396, -11.177], [-0.253, 4.088, -11.034], [0.478, 11.849, -10.911], [0.958, 7.326, -10.682], [2.296, 3.87, -10.438], [1.716, 9.71, -10.199], [-2.468, 8.12, -9.977], [2.108, 4.292, -7.85], [-2.081, 4.124, -7.829], [-2.163, 6.692, -7.9], [1.991, 6.76, -7.641], [0.041, 3.397, -6.657], [-0.036, 0.837, -6.624], [-0.015, 10.2, -6.624], [-0.112, 7.633, -6.619], [0.0, 0.003, -4.214], [0.0, 11.004, -4.214], [0.0, 6.781, -4.214], [0.0, 4.226, -4.214], [2.085, 3.392, -3.01], [-2.085, 7.615, -3.01], [-2.085, 3.392, -3.01], [2.085, 7.615, -3.01], [-2.085, 6.781, -0.602], [-2.085, 4.226, -0.602], [2.085, 6.781, -0.602], [2.085, 4.226, -0.602], [0.0, 10.169, 0.602], [0.0, 7.615, 0.602], [0.0, 3.392, 0.602], [0.0, 0.837, 0.602], [0.0, 6.781, 3.01], [0.0, 4.226, 3.01], [0.0, 0.003, 3.01], [0.0, 11.004, 3.01], [-2.085, 3.392, 4.214], [2.085, 7.615, 4.214], [2.085, 3.392, 4.214], [-2.085, 7.615, 4.214], [2.055, 6.793, 6.66], [2.107, 4.231, 6.618], [-2.065, 6.814, 6.627], [-1.967, 4.245, 6.62], [0.084, 10.136, 7.579], [0.076, 3.3, 7.916], [0.005, 0.734, 7.842], [-0.016, 7.68, 7.854], [0.41, 4.743, 9.977], [-3.775, 6.335, 10.225], [-0.18, 7.27, 10.456], [1.168, 10.736, 10.722], [-2.525, 8.472, 10.93], [2.369, 7.5, 11.053], [-0.674, 3.031, 11.199], [1.394, 11.022, 13.233], [-0.005, 4.33, 13.262], [1.399, 6.561, 13.325], [-1.359, 11.063, 13.373], [-2.81, 8.742, 13.387], [-1.313, 6.512, 13.43], [-0.144, 8.781, 13.424], [-0.054, 13.23, 13.491], [2.911, 8.721, 13.442], [-1.366, 4.213, 15.526], [-0.017, 11.07, 15.537], [1.375, 4.239, 15.592], [-0.024, 6.563, 15.572], [2.78, 6.45, 15.587], [-1.384, 8.728, 15.595], [1.394, 8.78, 15.587], [-2.784, 6.508, 15.647], [-0.024, 2.039, 15.613], [0.641, 3.131, 17.824], [0.64, 7.639, 17.802], [0.635, 12.148, 17.828], [-0.694, 9.903, 17.809], [3.47, 7.64, 17.822], [-0.698, 5.381, 17.822], [2.146, 9.912, 17.805], [-2.034, 7.643, 17.836], [2.132, 5.382, 17.808], [-0.041, 8.736, 20.044], [-0.041, 13.248, 20.047], [-0.035, 4.214, 20.05], [-1.348, 11.071, 20.048], [2.824, 8.816, 20.047], [-1.345, 6.553, 20.046], [1.392, 11.029, 20.05], [-2.779, 8.773, 20.053], [1.394, 6.515, 20.044], [1.393, 4.256, 22.252], [1.392, 8.772, 22.245], [-2.774, 6.513, 22.243], [-1.344, 8.732, 22.247], [2.824, 6.476, 22.25], [-1.344, 4.212, 22.248], [-0.037, 11.075, 22.251], [-0.038, 2.034, 22.252], [-0.036, 6.554, 22.245], [0.651, 3.124, 24.485], [0.638, 7.655, 24.492], [0.646, 12.164, 24.46], [-0.692, 9.902, 24.472], [3.477, 7.646, 24.486], [-0.686, 5.382, 24.473], [2.148, 9.892, 24.466], [-2.028, 7.651, 24.472], [2.144, 5.382, 24.494]]}}], "notes_on_the_results": {"notes": ["in cell 1 the two interfaces together are rich in the semiconductor's anions, as the search could choose among a face's endings and add atoms; a real contact with fewer to draw on could have another barrier", "at electron barriers under 0.18 eV the Fermi level is inside r²SCAN's own conduction band, whose electrons may hold the barrier up", "the search could add or remove atoms at the chemical potentials given, as if from a reservoir, and the interface energy includes what that gained; had the two crystals been their only source, with pure elements left over, the same cells would give 2.19 J/m², or less if those elements reacted in turn", "the calculated gap is 0.2 to 0.4 eV narrower than the measured one"]}, "run_times": ["structure search with the learned potential PET-MAD (126 atoms): 769 s on 16 vCPUs (AMD EPYC).", "r²SCAN relaxation in our DFT code (126 atoms): 92 s on 16 vCPUs (AMD EPYC).", "r²SCAN single point in our DFT code (126 atoms): 415 s on 16 vCPUs (Intel Xeon)."]}